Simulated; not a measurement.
{"formula": "TiWO4", "space_group": "Cmmm", "property": "phonon spectrum", "method": {"name": "harmonic phonons by finite displacements in r²SCAN+U", "program": "Our DFT code for the forces and phonopy 4.13 for the interpolation, with our own scripts for the force constants and sums", "known_error": "In our tests of r²SCAN, 11 of 136 crystals with a measured structure had an imaginary mode, and in 7 crystals whose lowest mode was at 20i to 73i cm⁻¹, VASP's lay within 9 cm⁻¹ of it."}, "notes": ["The force constants are from frozen waves at 10 distinct wavevectors, on a superlattice that is at least 12 Å across.", "In its magnetic state the force constants repeat in a cell 2 times the primitive one, in which modes are counted.", "The LO–TO splitting is from Born charges and ε∞ found by perturbation theory in our DFT code with PBEsol+U, on the crystal as relaxed in PBEsol+U, with a U of 6.2 eV on W, so the longitudinal modes and the highest frequency are less sure than the rest.", "The modes are counted in a larger cell than the crystal's primitive one, and each wave holds several of the crystal's own. So Γ, the zone's boundary and a wave that doubles the cell are here the larger cell's, and no frequency counts as the crystal's value at one of those.", "A negative frequency is an imaginary one.", "Wavevectors q are in the reciprocal axes of the conventional cell.", "The values leave out spin–orbit coupling.", "The remaining notes are on the crystal's structure and ground state.", "The gap in r²SCAN+U may be too narrow, but a U on Mo or W can also open a gap in a crystal that is really a metal.", "The magnetic orders were compared without spin–orbit coupling, which is strong on W, and can change which is lowest.", "r²SCAN+U can choose the wrong magnetic order, or give one to a crystal that really has none."], "caution": "Some of these results are doubtful; see the notes after them.", "structure": {"cell": {"a": 6.565, "b": 6.678, "c": 3.023}, "sites": [["Ti", "2a", 0, 0, 0], ["W", "2c", 0.5, 0, 0.5], ["O", "4h", 0.195, 0, 0.5], ["O", "4i", 0, 0.2913, 0]], "relaxed_in": "r²SCAN+U (U = 1.4 eV on Ti and 3 eV on W)", "starting_structure": "a calculated one from the Alexandria database"}, "values": {"has_imaginary_modes": true, "most_imaginary_frequency_cm-1": -531, "most_imaginary_at": "q = (0, 1/2, 0), in the larger cell", "highest_frequency_cm-1": 792, "dispersion_in_the_larger_cell_cm-1": {"(ζ, 0, 0)": {"ζ = 0": [-453, -261, 0, 0, 0, 66, 71, 72, 97, 112, 143, 250, 256, 258, 260, 278, 285, 309, 324, 333, 364, 377, 402, 416, 419, 420, 424, 436, 448, 564, 567, 624, 727, 728, 784, 788], "ζ = 1/4*": [-416, -275, 31, 44, 68, 75, 94, 104, 105, 124, 157, 229, 253, 255, 267, 275, 291, 302, 322, 333, 361, 394, 404, 410, 413, 413, 437, 444, 486, 564, 567, 616, 729, 737, 778, 785], "ζ = 1/2": [-335, -335, 55, 55, 79, 79, 87, 87, 161, 161, 190, 190, 259, 259, 267, 267, 282, 282, 329, 329, 377, 377, 407, 407, 407, 407, 446, 446, 565, 565, 576, 576, 742, 742, 774, 774]}, "(0, ζ, 0)": {"ζ = 0": [-453, -261, 0, 0, 0, 66, 71, 72, 97, 112, 143, 232, 250, 256, 258, 278, 285, 290, 324, 359, 377, 402, 416, 419, 420, 424, 427, 436, 436, 448, 564, 624, 728, 784, 788, 792], "ζ = 1/4*": [-491, -362, 31, 55, 64, 72, 99, 112, 114, 129, 157, 227, 239, 247, 275, 276, 285, 298, 331, 357, 383, 407, 413, 421, 424, 428, 430, 432, 446, 447, 575, 619, 735, 776, 787, 792], "ζ = 1/2": [-531, -415, 54, 54, 66, 66, 114, 116, 169, 169, 190, 191, 237, 237, 256, 256, 300, 304, 348, 348, 394, 394, 422, 422, 423, 423, 439, 440, 448, 448, 600, 600, 751, 755, 791, 791]}, "(0, 0, ζ)": {"ζ = 0": [-453, -261, 0, 0, 0, 66, 71, 72, 112, 143, 166, 232, 250, 258, 260, 278, 285, 324, 333, 359, 377, 402, 416, 419, 420, 424, 427, 428, 448, 564, 567, 624, 647, 728, 784, 788], "ζ = 1/4*": [-293, -275, 80, 85, 104, 112, 138, 143, 200, 201, 239, 261, 274, 279, 282, 308, 311, 316, 347, 379, 385, 387, 405, 434, 450, 457, 463, 465, 466, 483, 495, 584, 653, 688, 745, 748], "ζ = 1/2": [-471, -166, 98, 122, 134, 146, 164, 166, 177, 178, 197, 245, 277, 282, 291, 296, 313, 318, 332, 368, 395, 431, 432, 438, 448, 456, 471, 486, 486, 494, 495, 552, 672, 673, 687, 703]}}, "density_of_states": {"bin_width_cm-1": 40, "percent_of_modes": [0, 2, 8, 7, 5, 5, 8, 10, 4, 6, 10, 8, 5, 3, 3, 1, 3, 3, 3, 2], "percent_imaginary": 4.7}, "mean_frequency_cm-1": null, "zero_point_energy_meV_per_atom": null, "vibrational_entropy_J_per_K_mol_atoms": null, "isochoric_heat_capacity_J_per_K_mol_atoms": null}, "ground_state": {"method": "r²SCAN+U", "program": "our DFT code", "energy_above_hull_meV_per_atom": 19, "magnetic_order": "antiferromagnetic"}, "notes_on_the_results": {"notes": ["There are imaginary modes at 8 of the 10 wavevectors that were calculated. The lowest calculated mode is 531i cm⁻¹ at q = (0, 1/2, 0). It has 100% of its kinetic energy on O, and moves the atoms mostly along c. O moves furthest. So the crystal, as calculated, would distort at 0 K.", "At Γ the optical modes are at 453i, 261i, 66, 71, 72, 97, 112, 143, 232, 250, 256, 258, 260, 278, 285, 324, 333, 359, 377, 402, 416, 419, 420, 424, 427, 436, 448, 564, 567, 624, 728, 784 and 788 cm⁻¹. That is without the field of a longitudinal wave, with which the highest is 792 cm⁻¹.", "On the zone's boundary, where a wave doubles the cell, the lowest mode at each point is 531i cm⁻¹ at q = (0, 1/2, 0), 471i cm⁻¹ at q = (0, 0, 1/2), 434i cm⁻¹ at q = (1/2, 1/2, 0), 335i cm⁻¹ at q = (1/2, 0, 0), 250i cm⁻¹ at q = (1/2, 0, 1/2), 70 cm⁻¹ at q = (1/2, 1/2, 1/2) and 89 cm⁻¹ at q = (0, 1/2, 1/2).", "The sums over the modes don't count as values, since they need every mode to be real. With every imaginary mode, which is 4.7% of all, taken as a real one of the same size, the sums over the zone give a mean frequency of 357 cm⁻¹, a zero-point energy of 66.4 meV per atom, and at 298 K an entropy of 18.8 and a heat capacity of 19.1 J/(K·mol of atoms). The lowest gap in the spectrum runs from 624 to 647 cm⁻¹.", "In a magnet with a gap, an imaginary mode of over half the spectrum's highest frequency may mean that the electrons' calculated state is itself unstable, or nearly so, to another order of charges or orbitals. Its size may then be far off, and it needn't show that the real crystal distorts.", "The forces are those of its calculated antiferromagnetic order at 0 K.", "The dispersion's lines are in the reciprocal axes of the conventional cell, and run from Γ up to the wave that doubles the cell in which modes are counted, so each point also has the modes that are folded onto it. A point with * is interpolated, which is least sure for the lowest branches, and can make a real mode imaginary. At ζ = 0 the longitudinal modes have their shift for that direction.", "The remaining notes are on the crystal's structure and ground state.", "Another structure of this formula, one from the Materials Project in space group P2/m, lies 6 meV per atom below the crystal.", "In rougher runs, whose k-points may differ, another magnetic order lies only 2.3 meV per W above the one that is given, and has a gap in r²SCAN+U that is about 0.4 eV narrower.", "Against the structure on which the magnetic orders were first compared, the lowest one's relaxation strains the crystal by up to 2.9% and shifts atoms by up to 0.04 Å.", "A U works against bonds between atoms of Mo or W, and favours moments in their place. In this crystal, atoms of Mo or W have moments, and their polyhedra share edges or faces. Not all such neighbours really bond. But if these do, their moments, their couplings and the gap may be false, and a form with shorter bonds may be more stable. An oxide may also seem much more stable than it is: of 36 with such moments, the U lowered the energy above the hull in 28, and by over 100 meV per atom in 11."]}, "run_times": {"this_property": ["Our DFT code, r²SCAN+U single point, 73 runs (spin-polarised): from 91 s (24 atoms, 256 k-points) to 9.2 min (48 atoms, 128 k-points) on 16 vCPUs (AMD EPYC), summing to 5.1 h.", "Our DFT code, PBEsol+U single point, 4 runs (24 atoms, spin-polarised): from 10 s (3×3×3 k-mesh, light settings) to 16 s (36 k-points) on 4 vCPUs (AMD EPYC), summing to 54 s.", "Our DFT code, PBEsol+U single point, 2 runs (24 atoms, spin-polarised): 12 s (144 k-points) and 17 s (192 k-points) on 16 vCPUs (AMD EPYC).", "Our DFT code, PBEsol+U search for the lowest filling of the orbitals, 2 runs (24 atoms, 3×3×3 k-mesh, spin-polarised, light settings): 11 to 67 s each on 4 vCPUs (AMD EPYC).", "Our DFT code, PBEsol+U relaxation (24 atoms, 96 k-points, spin-polarised, 6 steps): 21 s on 16 vCPUs (AMD EPYC).", "Our DFT code, PBEsol+U single point with band energies, 3 runs (24 atoms, 144 k-points, spin-polarised): from 15 s (bands at 11 k-points) to 27 s (bands at 84 k-points) on 16 vCPUs (AMD EPYC), summing to 63 s.", "Our DFT code, PBEsol+U DFPT permittivity and Born charges with their ground state (24 atoms, 96 k-points, 384-point k-mesh for the field's response in a reduced basis, spin-polarised): 9.2 min on 16 vCPUs (Intel Xeon).", "phonopy, phonon spectrum and thermal properties from given force constants (12 atoms): 6 s on 4 vCPUs (Intel Xeon).", "phonopy, phonon density of states from given force constants (12 atoms): 2 s on 4 vCPUs (Intel Xeon).", "phonopy, phonon dispersion from given force constants (12 atoms): 1 s on 4 vCPUs (Intel Xeon).", "Together these used 85 vCPU-hours."]}}